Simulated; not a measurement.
{"formula": "GeS", "space_group": "Pnma", "property": "the cohesive energy, and the share of it that comes from correlation", "method": {"name": "AFQMC on cohesion, starting from the crystal as relaxed in r²SCAN+rVV10", "program": "Our DFT code; VASP 6.6.1", "as_run": ["Our DFT code calculated the energy by auxiliary-field quantum Monte Carlo (AFQMC) for the structure that r²SCAN+rVV10 relaxed, in a supercell of 16 atoms at one k-point, with a basis made from PBEsol's orbitals. VASP carried it to the infinite crystal by the random-phase approximation (RPA) on Hartree–Fock orbitals."], "by_quantity": ["cohesive energy: AFQMC"], "in_general": "Auxiliary-field quantum Monte Carlo (AFQMC), without a constraint, in a supercell of up to 168 electrons, carried to the infinite crystal by Hartree–Fock and the random-phase approximation (RPA). It leaves out vibrations and spin–orbit coupling. Our DFT code does the random walk, with harder atomic datasets than a ground state's, at their own cutoff. VASP gives Hartree–Fock and the RPA. Our own scripts choose the supercells, extrapolate in the basis and the k-mesh, and add the parts.", "caveats": ["The error is judged from tests against measurements, the walk's noise and the supercell's shape."]}, "notes": ["Our DFT code calculated the energy by auxiliary-field quantum Monte Carlo (AFQMC) for the structure that r²SCAN+rVV10 relaxed, in a supercell of 16 atoms at one k-point, with a basis made from PBEsol's orbitals. VASP carried it to the infinite crystal by the random-phase approximation (RPA) on Hartree–Fock orbitals.", "All of these leave out spin–orbit coupling, which lowers a free atom of Ge. That would make a measured cohesive energy lower by up to 0.06 eV per atom, which the error doesn't include.", "The error is judged from tests against measurements, the walk's noise and the supercell's shape. Much of it cancels between two forms of one formula, whose corrections have differed by about 0.02 eV per atom in our runs. The walk had 260 orbitals, and was carried to a complete basis by walking with more for each electron in a cell of 8 atoms. The last part of that way is by a rule that we fitted on smaller crystals and free atoms. It adds 0.38 eV per atom to the crystal's energy, which the free atoms' calculated part largely cancels."], "caution": "Some of these results are doubtful; see the notes after them.", "structure": {"cell": {"a": 10.574, "b": 3.604, "c": 4.424}, "sites": [["Ge", "4c", 0.1244, 0.25, 0.1302], ["S", "4c", 0.3476, 0.25, 0.9902]], "relaxed_in": "r²SCAN+rVV10", "starting_structure": "a measured one from the Crystallography Open Database"}, "values": {"cohesive_energy_by_AFQMC_in_eV_per_atom": 3.78, "correction_by_AFQMC_to_the_cohesive_energy_in_eV_per_atom": -0.07, "share_of_the_cohesive_energy_that_comes_from_correlation_in_%": 54}, "notes_on_the_results": {"notes": ["Cohesive energy by AFQMC: 3.78 ± 0.08 eV per atom, from free atoms that are calculated in the same way, without zero-point motion.", "r²SCAN+rVV10 itself gives 3.85 eV per atom, so the correction by AFQMC is −0.07 ± 0.08.", "That correction is no more than its error, so it doesn't settle whether the two methods disagree.", "On the same structure, Hartree–Fock gives 1.76 eV per atom, and with the RPA's correlation on its orbitals it gives 3.28. The walk adds 0.50 to that, since the RPA overstates the free atoms' correlation more than the crystal's. So correlation gives 54 ± 1% of the cohesive energy."], "on_the_method": {"uncertainty_of_the_calculation": {"cohesive energy": "0.08 eV per atom"}}}, "run_times": {"this_calculation": ["Our DFT code, PBEsol ground state (8 atoms, 24 k-points): 3 s on 4 vCPUs (Intel Xeon).", "Our DFT code, free-projection AFQMC energy with its PBEsol orbitals, 2 runs (1 k-point): 12 min (8 atoms, 40 correlated electrons, 240 orbitals, statistical error of 1.0 meV per atom) and 33 min (16 atoms, 80 correlated electrons, 260 orbitals, statistical error of 0.9 meV per atom) on 32 vCPUs.", "Our DFT code, free-projection AFQMC energy with its PBEsol orbitals (8 atoms, 1 k-point, 40 correlated electrons, 130 orbitals, statistical error of 0.8 meV per atom): 10 min on 16 vCPUs (Intel Xeon)."]}}